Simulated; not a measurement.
{"formula": "K3Sc2TiTe6", "space_group": "C2/m", "property": "magnetic ordering temperature, exchange couplings and magnons", "method": {"name": "r²SCAN+rVV10 fit to collinear orders' energies, with a classical Monte Carlo", "program": "The DFT code and UppASD 6.0.2", "known_error": "On insulators in our tests, it came within a quarter of the measured ordering temperature for 8 of 17, and was mostly too high."}, "notes": ["These values belong to the calculated collinear order, which may well not be the real one, and another order would have others.", "The couplings are from the energies of collinear orders, with the relaxed crystal held. 10 runs were made, in cells of up to 24 atoms. The k-meshes have 24 to 32 points. The order's distortion, which is averaged out of the structure, is left out of these runs too. It lowers the calculated order, so the model can understate that order's stability and its ordering temperature.", "The Curie–Weiss temperature is much rougher than an ordering temperature, and can have the wrong sign where couplings compete.", "With the same couplings, quantum spins S would have mean-field and Curie–Weiss temperatures (S + 1)/S times as large as these classical ones.", "The values leave out spin–orbit coupling.", "The remaining notes are on the crystal's structure and ground state.", "Without a U, the gap in r²SCAN+rVV10 of a compound with moments on an open d shell can be several times too narrow.", "r²SCAN+rVV10 can choose the wrong magnetic order, or give one to a crystal that really has none."], "caution": "Some of these results are doubtful; see the notes after them.", "structure": {"cell": {"a": 7.338, "b": 12.73, "c": 8.424, "beta": 106.86}, "sites": [["K", "2a", 0, 0, 0], ["K", "4g", 0, 0.3313, 0], ["Sc", "4h", 0, 0.167, 0.5], ["Ti", "2d", 0, 0.5, 0.5], ["Te", "4i", 0.2396, 0, 0.6982], ["Te", "8j", 0.2299, 0.3366, 0.6984]], "relaxed_in": "r²SCAN+rVV10", "starting_structure": "a calculated one from the Alexandria database"}, "values": {"neel_temperature_K": null}, "ground_state": {"method": "r²SCAN+rVV10", "program": "dft", "energy_above_hull_meV_per_atom": 9, "magnetic_order": "antiferromagnetic", "kind_of_order_is_decided_in_this_method": false}, "notes_on_the_results": {"notes": ["The fit is too poor for any of the figures below to be given as a value. Such a misfit comes from couplings of more than two spins, from orbitals that are filled differently in different orders, or from longer couplings than could be fitted.", "They are fitted to E = −Σ J e·e over pairs of unit vectors, so a positive J favours parallel spins. There are 3 couplings, out to 8.4 Å, which take in those of longer bonds. Of the couplings, 1 is too small to tell from none, and taken as none. The fit misses the energies by 0.73 meV per spin, where those energies span 12 meV per spin. The spins are Ti 1.0 μB, by the orders' net moments.", "The chief couplings in meV, each with the first atom's number of such neighbours and how their spins lie: Ti–Ti −4.63 (2 at 7.34 Å, opposed), +1.04 (4 at 7.34 Å, half opposed).", "All of one atom's couplings add up to: Ti +9.26 meV. In such a sum each counts as positive where it favours this order. In the model, parallel spins lie 7.2 meV per spin above this order, with the structure held.", "Cooled in UppASD, the model ends in a spiral or canted state, 0.12 meV per spin below this order. That gain is 2.4% of the cooled state's energy. In that state the Ti–Ti pairs at 7.34 Å that are opposed in this order have a mean cosine of −0.48, and the Ti–Ti pairs at 7.34 Å that are parallel in this order have a mean cosine of +0.17. The gain is under twice what the fit misses its own energies by, so it doesn't show which state is really lower.", "In a classical Monte Carlo (UppASD) the cooled state orders at 4.6 K, against 37 K in mean field. That state isn't the collinear order that was calculated. In one direction its order has next to no stiffness, since its layers or chains are hardly coupled or since couplings cancel, and a lone layer or chain of such spins never quite orders. So the Monte Carlo's figure is only an estimate: the temperature at which the order spreads across the finite sample that was simulated, or across one of its layers. Whether and where the real crystal orders would depend on its anisotropy and on quantum fluctuations, which are left out. The Curie–Weiss temperature is −20 K for these classical spins.", "The remaining notes are on the crystal's structure and ground state.", "In its magnetic order, a distortion shifts atoms by up to 0.02 Å, which is averaged out in the structure that is given."]}, "run_times": {"this_property": ["r²SCAN+rVV10 single point, 10 runs (24 atoms, spin-polarised): from 18 s (30 k-points) to 2.2 min (32 k-points) on 16 vCPUs, summing to 9.0 min.", "UppASD, classical Heisenberg Monte Carlo temperature scan with the model's ground state (2 spins and 6 couplings per cell, supercells of some thousands of spins): 52 s on 16 vCPUs (AMD EPYC).", "Together these used 2.6 vCPU-hours."]}}